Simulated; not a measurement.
{"material": "In₀.₁₈₇₅Al₀.₆₈₇₅Ga₀.₁₂₅N/In₀.₀₆₂₅Al₀.₁₈₇₅Ga₀.₇₅N on GaN(10−10)", "family": "junctions of wurtzite nitrides and oxides", "design": {"substrate": "GaN", "face": "10-10", "first": "In0.1875Al0.6875Ga0.125N", "second": "In0.0625Al0.1875Ga0.75N"}, "junction": "In₀.₁₈₇₅Al₀.₆₈₇₅Ga₀.₁₂₅N/In₀.₀₆₂₅Al₀.₁₈₇₅Ga₀.₇₅N on GaN(10−10)", "substrate": "GaN", "face": "10-10", "method": "VASP. Each layer is strained to the substrate's lattice and relaxed in r²SCAN+rVV10. Its band edges are HSE06's, plus the shift that spin–orbit coupling gives the valence edge in r²SCAN. A superlattice of the two, relaxed in r²SCAN, lines them up. An alloy's conduction edge is the centre of its lowest unfolded valley.", "check_against_measurements": {"summary": "Against ten measured wurtzite junctions, all with GaN or ZnO as one side, changes in the barrier for holes were worse than predicting none. That comes from ScAlN on GaN, which missed a second-hand value (Jin et al., 2020, as quoted by Lonergan et al., 2026) by 0.79 eV. Our DFT code gives the same barrier within 0.01, and the cause is unchecked. Scandium was left out of these rules after that was seen. The other nine missed by 0.07 on average, where their measured barriers average only 0.11 and none is over 0.25, so they miss the bar too. Of four barriers for electrons, two came out at about half the measured value, and one at over twice it. Larger barriers are unchecked, and the gaps weren't scored.", "properties": {"barrier for electrons": {"bar": "missed, with only four measured junctions against the six needed, which were 0.18 eV off on barriers that average 0.33", "least_change_taken_as_resolved": "0.35 eV"}, "barrier for holes": {"bar": "missed, with an error in a change of 0.25 eV, or 0.09 without one junction with scandium, where predicting no change has 0.17 and the bar is half of that", "least_change_taken_as_resolved": "0.35 eV"}}, "failed": {"barrier for holes, counting one junction with scandium, which was then left out of the family": "an error in a change of 0.25 eV, against a bar of 0.09 and 0.17 for predicting no change"}}, "limits": "The atoms are at rest and the interfaces abrupt. Each layer is taken as coherent and uniform, whether or not it could be grown so. This method's gaps are mostly too small, by up to about 0.3 eV in cubic III–V compounds, 0.5 in cubic II–VI ones and 0.9 in ZnO, so it can close a narrow gap that is really open. An alloy's small cell can split its top valence bands without any strain, which lifts its valence edge. The small cell also mixes the valleys, so the conduction edge can lie 0.3 eV above the cell's lowest level, and is then uncertain by about 0.1. ", "definition": "A barrier is the step in energy that a carrier meets in passing from the first layer into the second, as the mean of the superlattice's two interfaces. For electrons it is the second layer's conduction edge less the first's, and for holes the first layer's valence edge less the second's.", "barriers_eV": {"HSE06": {"electrons": -0.152, "holes": -0.268}, "HSE06 with spin–orbit coupling": {"electrons": -0.152, "holes": -0.267}}, "alignment_as_calculated": "of type I, with both carriers in the second layer, though its smaller barrier is near enough to zero for the method's error to change the type", "first_layer": {"material": "In0.1875Al0.6875Ga0.125N", "cell": "one special quasirandom structure of 32 atoms", "unstrained_a_by_Vegards_law_A": 3.194, "mean_strain_in_plane_percent": 0.25, "strain_along_growth_axis_percent": -0.16, "mean_tensile_stress_in_plane_GPa": 0.5, "mean_bond_lengths_A": {"Al–N": 1.909, "Ga–N": 1.961, "In–N": 2.101}, "band_gap_eV": {"HSE06": 3.732, "HSE06 with spin–orbit coupling": 3.734}, "HSE06_valleys_above_conduction_edge_eV": {"Γ": [0.0], "U": [1.77, 1.78, 1.79], "K": [2.27], "M": [2.67, 2.65, 2.66]}, "r2SCAN_splitting_of_top_two_valence_bands_by_strain_and_the_cells_low_symmetry_eV": 0.088, "structure_before_relaxing": {"cell_A": [[10.362, 0.0, 0.0], [0.0, 6.364, 0.0], [0.0, -3.182, 5.524]], "symbols": ["Al", "N", "In", "N", "In", "N", "Al", "N", "Al", "N", "Al", "N", "Al", "N", "Al", "N", "Al", "N", "Al", "N", "Ga", "N", "Al", "N", "In", "N", "Al", "N", "Ga", "N", "Al", "N"], "positions_A": [[1.295, 0.0, 1.841], [3.238, 0.0, 1.841], [3.886, 1.591, 0.921], [0.648, 1.591, 0.921], [1.295, -1.591, 4.603], [3.238, -1.591, 4.603], [3.886, 0.0, 3.683], [0.648, 0.0, 3.683], [1.295, 3.182, 1.841], [3.238, 3.182, 1.841], [3.886, 4.773, 0.921], [0.648, 4.773, 0.921], [1.295, 1.591, 4.603], [3.238, 1.591, 4.603], [3.886, 3.182, 3.683], [0.648, 3.182, 3.683], [6.476, 0.0, 1.841], [8.419, 0.0, 1.841], [9.067, 1.591, 0.921], [5.829, 1.591, 0.921], [6.476, -1.591, 4.603], [8.419, -1.591, 4.603], [9.067, 0.0, 3.683], [5.829, 0.0, 3.683], [6.476, 3.182, 1.841], [8.419, 3.182, 1.841], [9.067, 4.773, 0.921], [5.829, 4.773, 0.921], [6.476, 1.591, 4.603], [8.419, 1.591, 4.603], [9.067, 3.182, 3.683], [5.829, 3.182, 3.683]]}, "structure_after_relaxing": {"cell_A": [[10.362, 0.0, 0.0], [0.0, 6.364, 0.0], [0.0, -3.182, 5.523]], "symbols": ["Al", "N", "In", "N", "In", "N", "Al", "N", "Al", "N", "Al", "N", "Al", "N", "Al", "N", "Al", "N", "Al", "N", "Ga", "N", "Al", "N", "In", "N", "Al", "N", "Ga", "N", "Al", "N"], "positions_A": [[1.237, -0.007, 1.866], [3.129, -0.118, 1.937], [3.9, 1.577, 0.954], [0.616, 1.576, 1.063], [1.264, -1.575, 4.587], [3.372, -1.576, 4.463], [3.891, 0.009, 3.663], [0.553, 0.14, 3.612], [1.228, 3.182, 1.86], [3.15, 3.302, 1.921], [3.784, 4.791, 0.933], [0.67, 4.78, 0.904], [1.275, 1.582, 4.588], [3.216, 1.579, 4.598], [3.844, 3.175, 3.685], [0.609, 3.045, 3.631], [6.515, -0.021, 1.828], [8.437, -0.036, 1.837], [9.077, 1.563, 0.937], [6.014, 1.476, 0.883], [6.515, -1.6, 4.57], [8.526, -1.604, 4.588], [9.035, 0.017, 3.668], [5.833, 0.012, 3.621], [6.534, 3.241, 1.844], [8.652, 3.191, 1.838], [9.122, 4.78, 0.907], [5.7, 4.919, 0.889], [6.452, 1.602, 4.616], [8.444, 1.589, 4.617], [9.099, 3.149, 3.686], [5.735, 3.174, 3.776]]}}, "second_layer": {"material": "In0.0625Al0.1875Ga0.75N", "cell": "one special quasirandom structure of 32 atoms", "unstrained_a_by_Vegards_law_A": 3.189, "mean_strain_in_plane_percent": -0.05, "strain_along_growth_axis_percent": 0.06, "mean_tensile_stress_in_plane_GPa": -0.4, "mean_bond_lengths_A": {"Al–N": 1.899, "Ga–N": 1.951, "In–N": 2.092}, "band_gap_eV": {"HSE06": 3.312, "HSE06 with spin–orbit coupling": 3.314}, "HSE06_valleys_above_conduction_edge_eV": {"Γ": [0.0], "U": [2.06, 2.05, 2.06], "K": [2.87], "M": [2.93, 2.97, 2.95]}, "r2SCAN_splitting_of_top_two_valence_bands_by_strain_and_the_cells_low_symmetry_eV": 0.043, "structure_before_relaxing": {"cell_A": [[10.362, 0.0, 0.0], [0.0, 6.364, 0.0], [0.0, -3.182, 5.525]], "symbols": ["In", "N", "Ga", "N", "Ga", "N", "Ga", "N", "Al", "N", "Ga", "N", "Ga", "N", "Al", "N", "Ga", "N", "Ga", "N", "Al", "N", "Ga", "N", "Ga", "N", "Ga", "N", "Ga", "N", "Ga", "N"], "positions_A": [[1.295, 0.0, 1.842], [3.238, 0.0, 1.842], [3.886, 1.591, 0.921], [0.648, 1.591, 0.921], [1.295, -1.591, 4.604], [3.238, -1.591, 4.604], [3.886, 0.0, 3.683], [0.648, 0.0, 3.683], [1.295, 3.182, 1.842], [3.238, 3.182, 1.842], [3.886, 4.773, 0.921], [0.648, 4.773, 0.921], [1.295, 1.591, 4.604], [3.238, 1.591, 4.604], [3.886, 3.182, 3.683], [0.648, 3.182, 3.683], [6.476, 0.0, 1.842], [8.419, 0.0, 1.842], [9.067, 1.591, 0.921], [5.829, 1.591, 0.921], [6.476, -1.591, 4.604], [8.419, -1.591, 4.604], [9.067, 0.0, 3.683], [5.829, 0.0, 3.683], [6.476, 3.182, 1.842], [8.419, 3.182, 1.842], [9.067, 4.773, 0.921], [5.829, 4.773, 0.921], [6.476, 1.591, 4.604], [8.419, 1.591, 4.604], [9.067, 3.182, 3.683], [5.829, 3.182, 3.683]]}, "structure_after_relaxing": {"cell_A": [[10.362, 0.0, 0.0], [0.0, 6.364, 0.0], [0.0, -3.182, 5.527]], "symbols": ["In", "N", "Ga", "N", "Ga", "N", "Ga", "N", "Al", "N", "Ga", "N", "Ga", "N", "Al", "N", "Ga", "N", "Ga", "N", "Al", "N", "Ga", "N", "Ga", "N", "Ga", "N", "Ga", "N", "Ga", "N"], "positions_A": [[1.302, 0.004, 1.846], [3.414, 0.003, 1.848], [3.922, 1.613, 0.913], [0.611, 1.722, 0.883], [1.292, -1.587, 4.612], [3.259, -1.622, 4.59], [3.934, -0.002, 3.706], [0.584, -0.003, 3.801], [1.287, 3.18, 1.833], [3.208, 3.179, 1.882], [3.908, 4.751, 0.916], [0.623, 4.644, 0.886], [1.29, 1.586, 4.61], [3.265, 1.622, 4.587], [3.867, 3.185, 3.68], [0.673, 3.184, 3.641], [6.471, 0.001, 1.839], [8.438, -0.002, 1.839], [9.03, 1.608, 0.903], [5.873, 1.602, 0.876], [6.458, -1.604, 4.599], [8.351, -1.61, 4.6], [9.013, -0.008, 3.706], [5.883, -0.033, 3.711], [6.464, 3.182, 1.858], [8.403, 3.181, 1.856], [9.044, 4.753, 0.911], [5.851, 4.763, 0.915], [6.463, 1.608, 4.598], [8.408, 1.606, 4.601], [9.067, 3.187, 3.682], [5.775, 3.22, 3.7]]}}, "superlattice_before_relaxing": {"cell_A": [[10.362, 0.0, 0.0], [0.0, 6.364, 0.0], [0.0, 0.0, 22.1]], "symbols": ["Al", "N", "In", "N", "In", "N", "Al", "N", "Al", "N", "Al", "N", "Al", "N", "Al", "N", "Al", "N", "Al", "N", "Ga", "N", "Al", "N", "In", "N", "Al", "N", "Ga", "N", "Al", "N", "Al", "N", "In", "N", "In", "N", "Al", "N", "Al", "N", "Al", "N", "Al", "N", "Al", "N", "Al", "N", "Al", "N", "Ga", "N", "Al", "N", "In", "N", "Al", "N", "Ga", "N", "Al", "N", "In", "N", "Ga", "N", "Ga", "N", "Ga", "N", "Al", "N", "Ga", "N", "Ga", "N", "Al", "N", "Ga", "N", "Ga", "N", "Al", "N", "Ga", "N", "Ga", "N", "Ga", "N", "Ga", "N", "Ga", "N", "In", "N", "Ga", "N", "Ga", "N", "Ga", "N", "Al", "N", "Ga", "N", "Ga", "N", "Al", "N", "Ga", "N", "Ga", "N", "Al", "N", "Ga", "N", "Ga", "N", "Ga", "N", "Ga", "N", "Ga", "N"], "positions_A": [[1.237, 6.357, 1.866], [3.129, 6.246, 1.937], [3.9, 1.577, 0.954], [0.616, 1.576, 1.063], [1.264, 4.789, 4.587], [3.372, 4.788, 4.463], [3.891, 0.009, 3.663], [0.553, 0.14, 3.612], [1.228, 3.182, 1.86], [3.15, 3.302, 1.921], [3.784, 4.791, 0.933], [0.67, 4.78, 0.904], [1.275, 1.582, 4.588], [3.216, 1.579, 4.598], [3.844, 3.175, 3.685], [0.609, 3.045, 3.631], [6.515, 6.343, 1.828], [8.437, 6.328, 1.837], [9.077, 1.563, 0.937], [6.014, 1.476, 0.883], [6.515, 4.764, 4.57], [8.526, 4.76, 4.588], [9.035, 0.017, 3.668], [5.833, 0.012, 3.621], [6.534, 3.241, 1.844], [8.652, 3.191, 1.838], [9.122, 4.78, 0.907], [5.7, 4.919, 0.889], [6.452, 1.602, 4.616], [8.444, 1.589, 4.617], [9.099, 3.149, 3.686], [5.735, 3.174, 3.776], [1.237, 3.175, 7.389], [3.129, 3.064, 7.46], [3.9, 4.759, 6.478], [0.616, 4.758, 6.586], [1.264, 1.607, 10.11], [3.372, 1.606, 9.986], [3.891, 3.191, 9.186], [0.553, 3.322, 9.135], [1.228, 0.0, 7.383], [3.15, 0.12, 7.444], [3.784, 1.609, 6.456], [0.67, 1.598, 6.427], [1.275, 4.764, 10.111], [3.216, 4.761, 10.121], [3.844, 6.357, 9.208], [0.609, 6.227, 9.154], [6.515, 3.161, 7.351], [8.437, 3.146, 7.36], [9.077, 4.745, 6.46], [6.014, 4.658, 6.406], [6.515, 1.582, 10.093], [8.526, 1.578, 10.112], [9.035, 3.199, 9.192], [5.833, 3.194, 9.144], [6.534, 0.059, 7.367], [8.652, 0.009, 7.361], [9.122, 1.598, 6.43], [5.7, 1.737, 6.412], [6.452, 4.784, 10.14], [8.444, 4.771, 10.14], [9.099, 6.331, 9.209], [5.735, 6.356, 9.299], [1.302, 0.004, 12.893], [3.414, 0.003, 12.894], [3.922, 1.613, 11.959], [0.611, 1.722, 11.929], [1.292, 4.777, 15.658], [3.259, 4.742, 15.636], [3.934, 6.362, 14.753], [0.584, 6.361, 14.847], [1.287, 3.18, 12.879], [3.208, 3.179, 12.929], [3.908, 4.751, 11.963], [0.623, 4.644, 11.932], [1.29, 1.586, 15.656], [3.265, 1.622, 15.633], [3.867, 3.185, 14.726], [0.673, 3.184, 14.688], [6.471, 0.001, 12.886], [8.438, 6.362, 12.885], [9.03, 1.608, 11.949], [5.873, 1.602, 11.922], [6.458, 4.76, 15.646], [8.351, 4.754, 15.646], [9.013, 6.356, 14.753], [5.883, 6.331, 14.758], [6.464, 3.182, 12.904], [8.403, 3.181, 12.902], [9.044, 4.753, 11.958], [5.851, 4.763, 11.962], [6.463, 1.608, 15.644], [8.408, 1.606, 15.647], [9.067, 3.187, 14.728], [5.775, 3.22, 14.747], [1.302, 3.186, 18.42], [3.414, 3.185, 18.421], [3.922, 4.795, 17.486], [0.611, 4.904, 17.456], [1.292, 1.595, 21.185], [3.259, 1.56, 21.163], [3.934, 3.18, 20.279], [0.584, 3.179, 20.374], [1.287, 6.362, 18.406], [3.208, 6.361, 18.456], [3.908, 1.569, 17.489], [0.623, 1.462, 17.459], [1.29, 4.768, 21.183], [3.265, 4.804, 21.16], [3.867, 0.003, 20.253], [0.673, 0.002, 20.214], [6.471, 3.183, 18.413], [8.438, 3.18, 18.412], [9.03, 4.79, 17.476], [5.873, 4.784, 17.449], [6.458, 1.578, 21.173], [8.351, 1.572, 21.173], [9.013, 3.174, 20.28], [5.883, 3.149, 20.285], [6.464, 6.364, 18.431], [8.403, 6.363, 18.429], [9.044, 1.571, 17.484], [5.851, 1.581, 17.489], [6.463, 4.79, 21.171], [8.408, 4.788, 21.174], [9.067, 0.005, 20.255], [5.775, 0.038, 20.274]]}, "superlattice_after_relaxing": {"cell_A": [[10.362, 0.0, 0.0], [0.0, 6.364, 0.0], [0.0, 0.0, 22.1]], "symbols": ["Al", "N", "In", "N", "In", "N", "Al", "N", "Al", "N", "Al", "N", "Al", "N", "Al", "N", "Al", "N", "Al", "N", "Ga", "N", "Al", "N", "In", "N", "Al", "N", "Ga", "N", "Al", "N", "Al", "N", "In", "N", "In", "N", "Al", "N", "Al", "N", "Al", "N", "Al", "N", "Al", "N", "Al", "N", "Al", "N", "Ga", "N", "Al", "N", "In", "N", "Al", "N", "Ga", "N", "Al", "N", "In", "N", "Ga", "N", "Ga", "N", "Ga", "N", "Al", "N", "Ga", "N", "Ga", "N", "Al", "N", "Ga", "N", "Ga", "N", "Al", "N", "Ga", "N", "Ga", "N", "Ga", "N", "Ga", "N", "Ga", "N", "In", "N", "Ga", "N", "Ga", "N", "Ga", "N", "Al", "N", "Ga", "N", "Ga", "N", "Al", "N", "Ga", "N", "Ga", "N", "Al", "N", "Ga", "N", "Ga", "N", "Ga", "N", "Ga", "N", "Ga", "N"], "positions_A": [[1.246, 6.382, 1.87], [3.133, 6.259, 1.948], [3.849, 1.572, 0.894], [0.662, 1.566, 0.945], [1.264, 4.791, 4.554], [3.377, 4.788, 4.47], [3.896, 0.016, 3.669], [0.552, 0.16, 3.605], [1.233, 3.173, 1.836], [3.157, 3.3, 1.909], [3.81, 4.807, 0.963], [0.642, 4.805, 1.006], [1.28, 1.586, 4.583], [3.221, 1.583, 4.603], [3.853, 3.174, 3.68], [0.611, 3.034, 3.609], [6.503, 6.359, 1.821], [8.427, 6.354, 1.857], [9.094, 1.562, 0.936], [5.965, 1.448, 0.807], [6.513, 4.767, 4.561], [8.53, 4.763, 4.577], [9.033, 0.027, 3.672], [5.832, 0.018, 3.616], [6.522, 3.204, 1.799], [8.648, 3.177, 1.845], [9.106, 4.794, 0.964], [5.711, 4.926, 0.892], [6.454, 1.603, 4.612], [8.442, 1.593, 4.611], [9.096, 3.146, 3.683], [5.746, 3.173, 3.753], [1.239, 3.166, 7.353], [3.128, 3.044, 7.473], [3.888, 4.76, 6.499], [0.627, 4.764, 6.565], [1.291, 1.628, 10.108], [3.417, 1.609, 10.14], [3.894, 3.164, 9.198], [0.544, 3.294, 9.076], [1.23, 0.008, 7.377], [3.156, 0.137, 7.477], [3.793, 1.606, 6.457], [0.669, 1.594, 6.408], [1.266, 4.729, 10.043], [3.206, 4.746, 10.062], [3.846, 6.371, 9.252], [0.61, 6.243, 9.154], [6.511, 3.157, 7.335], [8.432, 3.146, 7.318], [9.08, 4.749, 6.44], [6.005, 4.665, 6.405], [6.464, 1.603, 10.14], [8.461, 1.58, 10.036], [9.027, 3.185, 9.134], [5.817, 3.179, 9.122], [6.525, 0.055, 7.404], [8.649, 0.01, 7.335], [9.118, 1.596, 6.409], [5.705, 1.724, 6.41], [6.468, 4.74, 10.127], [8.426, 4.763, 10.029], [9.093, 6.339, 9.176], [5.729, 6.348, 9.357], [1.292, -0.043, 12.887], [3.411, -0.011, 12.879], [3.951, 1.618, 11.996], [0.561, 1.725, 12.066], [1.295, 4.781, 15.685], [3.26, 4.745, 15.627], [3.932, 6.359, 14.742], [0.592, 6.356, 14.854], [1.283, 3.194, 12.905], [3.206, 3.181, 12.94], [3.89, 4.733, 11.929], [0.656, 4.609, 11.827], [1.291, 1.592, 15.659], [3.267, 1.622, 15.627], [3.867, 3.189, 14.73], [0.675, 3.206, 14.709], [6.476, -0.028, 12.892], [8.444, 6.333, 12.861], [9.007, 1.604, 11.948], [5.898, 1.608, 12.003], [6.465, 4.759, 15.656], [8.357, 4.755, 15.657], [9.02, 6.352, 14.746], [5.887, 6.325, 14.763], [6.472, 3.194, 12.943], [8.406, 3.193, 12.893], [9.059, 4.733, 11.898], [5.843, 4.736, 11.964], [6.466, 1.606, 15.649], [8.416, 1.605, 15.652], [9.073, 3.191, 14.728], [5.776, 3.223, 14.769], [1.297, 3.191, 18.48], [3.414, 3.206, 18.408], [3.926, 4.797, 17.463], [0.614, 4.897, 17.479], [1.259, 1.57, 21.191], [3.198, 1.566, 20.985], [3.935, 3.211, 20.265], [0.583, 3.209, 20.455], [1.288, 6.361, 18.411], [3.208, 6.348, 18.424], [3.904, 1.577, 17.488], [0.634, 1.475, 17.476], [1.296, 4.81, 21.255], [3.277, 4.827, 21.216], [3.865, -0.007, 20.209], [0.661, -0.013, 20.213], [6.475, 3.188, 18.425], [8.448, 3.184, 18.453], [9.036, 4.789, 17.493], [5.88, 4.78, 17.449], [6.506, 1.553, 21.138], [8.409, 1.57, 21.248], [9.011, 3.194, 20.34], [5.899, 3.157, 20.309], [6.47, 6.364, 18.409], [8.408, 6.364, 18.451], [9.052, 1.576, 17.503], [5.853, 1.591, 17.49], [6.443, 4.83, 21.186], [8.413, 4.799, 21.287], [9.064, -0.006, 20.286], [5.781, 0.044, 20.23]]}, "run_times": ["r²SCAN+rVV10 relaxation of a strained layer in VASP, 2 runs (32 atoms): 1,299 to 1,534 s each on 16 vCPUs (AMD EPYC).", "r²SCAN and HSE06 levels of a strained layer in VASP, 2 runs (32 atoms): 2,229 to 2,334 s each on 16 vCPUs (AMD EPYC).", "r²SCAN levels of a strained layer, without and with spin–orbit coupling, in VASP, 2 runs (32 atoms): 897 to 929 s each on 16 vCPUs (AMD EPYC).", "r²SCAN relaxation of the superlattice in VASP (128 atoms): 4,090 s on 60 vCPUs (AMD EPYC)."]}